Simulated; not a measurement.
{"formula": "YBiO3", "space_group": "Pnma", "property": "point defect", "of": {"defect": "interstitial O"}, "method": {"name": "HSE06 supercell at one k-point, with the atoms held where r²SCAN left them after a search in PBEsol, and corrected for its size", "program": "VASP 6.6.1, with our DFT code for the band gap and the permittivities, and pydefect 0.10.1 for the correction"}, "notes": ["Charges from 0 to −2 were calculated, in a supercell of 80 atoms whose images lie 11.5 Å apart. There, at one mean-value k-point, away from Γ, VASP relaxed nine defect structures with PBEsol, and then, with r²SCAN, the best at each charge that the defect held. A relaxation stops, often at its first step in the second functional, once it is predicted to gain under 4 meV more in the first or 8 meV in the second, and that gain is counted. One that runs out of steps may have up to 50 meV left. The size correction (after Kumagai and Oba) uses a static permittivity of 22 to 39 by axis.", "Only its likeliest places were calculated, so a lower one may have been missed. Only the nearest neighbours are listed, so longer bonds may be left out.", "In such a compound of Bi, HSE06's gap may be too wide as well as too narrow, and the levels' depths err with it.", "The remaining notes are on the crystal's structure and ground state.", "With spin–orbit coupling a gap in r²SCAN is usually too narrow, so it needn't be nearer the real one than the gap without."], "caution": "Some of these results are doubtful; see the notes after them.", "structure": {"cell": {"a": 6.233, "b": 8.395, "c": 5.755}, "sites": [["Y", "4a", 0, 0, 0], ["Bi", "4c", 0.0302, 0.25, 0.4875], ["O", "4c", 0.4486, 0.25, 0.6484], ["O", "8d", 0.1798, 0.567, 0.6638]], "relaxed_in": "r²SCAN", "starting_structure": "a calculated one from the Alexandria database"}, "values": {"host_band_gap_eV": 3.94, "stable_charges": [0, -2], "further_charges_may_be_stable": true, "transition_levels": [{"charges": "0/-2", "above_valence_band_eV": 0.93, "below_conduction_band_eV": 3.01}]}, "ground_state": {"method": "r²SCAN", "program": "our DFT code", "energy_above_hull_meV_per_atom": 53, "magnetic_order": "none"}, "notes_on_the_results": {"notes": ["VASP then ran HSE06 on four of the defect's structures and on the perfect cell, with the atoms held. Those are the states that were stable in r²SCAN or might become so, and the hybrid hasn't tested any other charge. The valence-band top is the perfect cell's highest level, moved by r²SCAN's step from its k-point to the true top, and the gap of 3.9 eV is HSE06's by our DFT code. These values leave out spin–orbit coupling, which narrows the ground state's gap by 0.40 eV.", "As the Fermi level rises through the gap, the defect's charge goes from 0 to −2. (0/−2) lies 0.93 eV above the valence-band top and 3.01 eV below the conduction-band bottom. It takes more than one electron at once (negative U), and there the charge −1 lies 0.37 eV higher. No positive state was found to be stable in the gap.", "Counting from the valence-band top, the study from r²SCAN's energies, in the same gap, has (0/−2) at 0.86 eV.", "At a charge of −2, it has 2 Bi at 2.11 to 2.40 Å, 2 Y at 2.32 to 2.37 Å and 2 O at 2.56 Å, and one O atom has moved 1.3 Å away from it. At a charge of 0, it has 1 O at 1.51 Å.", "At a charge of 0, HSE06 leaves a force of 1.3 eV/Å, net of any in the perfect cell, on an atom, so that state might gain up to some tenths of an eV by relaxing.", "No run was made at a positive charge, since the search stops where PBEsol shows no level of the defect's own for more holes, so such a state isn't ruled out.", "Another form of this crystal is 2 meV per atom lower, so this one may be unstable to a distortion that this supercell can't hold.", "The remaining notes are on the crystal's structure and ground state.", "Without spin–orbit coupling, a wide gap in r²SCAN of an oxide of Bi is typically within about 10% of the measured edge of absorption."], "on_the_method": {"known_error": "This sort of defect wasn't checked systematically, but donors' levels deeper than 0.1 eV were 0.3 eV from measured ones on average, and anion vacancies' 0.5 eV."}}, "run_times": {"this_property": ["Our DFT code, r²SCAN single point (20 atoms, 36 k-points): 16 s on 4 vCPUs (Intel Xeon).", "Our DFT code, HSE06 single point with band energies (20 atoms, 24 k-points, bands at 3 k-points): 76 s on 16 vCPUs (AMD EPYC).", "Our DFT code, r²SCAN single point with band energies (20 atoms, 64 k-points, bands at 4 k-points): 13 s on 4 vCPUs (AMD EPYC).", "Our DFT code, r²SCAN DFPT Γ-point phonons, permittivity and Born charges with their ground state (20 atoms, 36 k-points, further k-points of its own for the field's response): 62 s on 16 vCPUs (AMD EPYC).", "pydefect, finite-size charge corrections, 18 runs: 2 to 6 s each on 4 vCPUs (AMD EPYC), summing to 58 s.", "Its runs, timed or not, include those on the perfect crystal, and the semilocal search for the defect's structures."]}}